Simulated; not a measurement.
{"title": "the first reaction of F₂ near the Si–Si back bond of (*Ge)(*Si)(*SiF)SiF, on Si(100)-(2×1), with one F on each dimer atom", "sort": "an etchant's first reaction at a bond", "process": "chemical etching, by neutral molecules or atoms in a vacuum, with no ions, light or solvent", "equation": "the surface + F₂(g) → F (on a further Si46) + F (on its neighbour Si41 and the site's own Si49), with the surface's Si41–Si49 (the named bond) parted", "notation": "A star marks an atom that is bound to the rest of the solid, a dot a dangling bond, and (g) one molecule or atom in the gas.", "surface": "Si(100)-(2×1), with one F on each dimer atom. Ge took the place of one of the Si atoms that bind the reacting atom to the solid.", "molecules": ["F₂, fluorine"], "method": {"slab": "The slab was cut from the bulk crystal, with 7 atomic layers and an H-capped back. The lowest 2 layers and their H are held. For this record DFT relaxed all but the 32 held atoms of the slab's 80 (GeSi₅₅H₁₆F₈), in a periodic cell of 10.87 by 10.87 Å at 90° (1.18 nm²) that is 25 Å high. The cell's sides and the held atoms' places were set beforehand, with our DFT code, another plane-wave PAW code.", "dft": "Plane-wave PAW DFT in VASP 6.6.1, with a cutoff of 500 eV, a 2×2 mesh of k-points shifted from Γ by 0.5 and 0.5 of a step, Gaussian smearing of 0.01 eV and a dipole correction. Each gas is one molecule in a box, at the same cutoff. The PAW datasets are VASP's F_GW_new, Ge_GW, H_GW and Si, whose projectors are applied in real space on slabs. Structures were converged on r²SCAN+rVV10's own forces, to 0.03 eV/Å unless a doubt says otherwise, by our optimiser, in which a learned potential only chooses the next point. Each energy is then a single point from a fresh start, with its total moment held at a whole number. Where a closed shell on a slab had orbitals that polarise easily, or a narrow gap, a start with opposed moments was tried too, and a triplet if that won, if the gap was narrow or, in r²SCAN+rVV10, if one atom had filled and empty levels close together. A molecule with a small gap was tried at other total moments. Other methods began from r²SCAN+rVV10's moments, and on a slab kept an open shell's total. The lowest state is given, and that search can miss a lower one. The values in HSE06-D3(BJ), rev-vdW-DF2 and RPBE are such single points on r²SCAN+rVV10's structures, and not those methods' own minima or saddles. RPBE has no dispersion term, so can put a state that dispersion binds, as it does a large adsorbed molecule, far too high. Short launches in RPBE start each run, seed its spins, and print the charges of r²SCAN+rVV10's orbitals, which they then hold still. Their energies and forces, of which VASP can warn, aren't used. HSE06's exact exchange is on VASP's coarser grid (PRECFOCK = Fast), which by an estimate puts about 1% of such cases off by 0.02 to 0.05 eV, or over 10% of a small value.", "search": "Paths were searched with the potential PET-MAD (PET-MAD-S 1.6, learned from r²SCAN without spin), with D3(BJ) added. From 3 choices of reacting atoms it relaxed 80 poses with the bonds half made, tried to climb from 16 of them to saddles, and drove the bonds from 10 other starts, and found 10 paths, repeats included. The choices were of these sorts: end on; side on. 2 of the lowest paths were then tried in DFT. The record gives one that runs downhill from the gas if there is one, and otherwise the lowest, preferring those without side reactions. A lower path, or another reaction altogether, may exist. Any barrier between the gas and the path's start wasn't searched for in DFT. Beside those counts, a second search from 40 new starts, with another learned potential, offered DFT no further path. Paths that begin after some other reaction were refused.", "zero_point_terms": "They are harmonic, from the vibrations of 10 atoms at and around the reacting bonds, with all the others held. DFT's are from central differences of 0.03 Å, which soften the turning of an X–H, so that a free H₂'s or HF's reads up to about 200i cm⁻¹. "}, "known_errors": ["Where 17 saddles from the same search were set against experiments, mostly for small molecules on silicon and metals, r²SCAN+rVV10's energy from the gas was off by 0.38 eV on average (70% of their mean size), and too low in 16. Against seven measured activation energies of eliminations from silanes, halodisilanes and germanes in the gas, r²SCAN+rVV10 with zero-point terms was off by 0.18 eV on average (8%), and missed our mark on the changes between like reactions (0.28 eV off, or about 100% of their mean size). On those molecules ωB97M-V (7%) and CCSD(T) (5%) met our marks. The highest step of one atom's removal didn't predict the measured activation energies of eight whole etches of Si and SiO₂, and missed our mark. Three of those, all by halogens or their atoms, had a stage for which no path to a stable product was found, and the other five were off by 0.8 eV on average (about 80%). These checks, and any counts of repeated searches, are from calculations in our DFT code, another code. The quickest 26 of 28 steps that were searched afresh in both codes had the same sort of outcome, though in one a search found only a part of the path. Their r²SCAN+rVV10 barriers and other energies differed by a mean 0.018 eV (under 2%), and by at most 0.05 eV but for two reaction energies (0.13 and 0.28 eV), whose searches probably found different products. The other 2 weren't compared.", "In a random 44 steps with a whole barrier, a harder search from another seed moved that by a mean 0.04 eV (3%), and lowered no highest saddle by over 0.05 eV, but in two it found only a barrier 0.3 or 0.5 eV (5 or 48%) higher. Of eight with a partial or stray path, it lowered one by 1.05 eV (75% of those barriers' mean). Of 11 with no barrier, it gave a saddle in one. ", "Energies are electronic ones, extrapolated to no smearing, with no zero-point, thermal or entropy terms and no spin–orbit coupling. They hold for this slab and coverage, and the slab's size wasn't varied for this case.", "Only this bond was searched, so the etchant may react more easily at another. "], "reacting_bonds": {"mechanism_searched": "A search for the cleavage of just this bond found no path from the whole etchant and surface. So this one asked only for one F–F bond's parting beside it, and the equation tells what followed.", "how_the_search_began": "side on", "bonds_to_break": ["F81–F82"], "pairs_that_the_search_drew_together": ["Si49–F81", "Si41–F82"], "bonds_free_to_break_or_stay": ["Si49–Si41"]}, "outcome": "No barrier was found along this path. DFT followed it downhill to the reacted state. It starts 0.23 eV below the reactants apart, with the gas's nearest atom 2.9 Å from one of the surface's. That took a rough scan of the bonds' lengths out of a shallow minimum, which rose by no more than 0.01 eV.", "values": [{"quantity": "barrier from the path's start to its end", "definition": "No saddle was found, in r²SCAN+rVV10. The other methods didn't test that.", "eV": {"r²SCAN+rVV10": 0.0}}, {"quantity": "adsorption energy", "definition": "The energy of the path's start less that of the reactants apart. It's negative where the gas binds, before it reacts. Only places near the reacting sites were searched.", "eV": {"r²SCAN+rVV10": -0.23, "HSE06-D3(BJ)": -0.02, "rev-vdW-DF2": -0.19, "RPBE": 0.19}, "agreement": "The slab's 3 methods with dispersion agree on the sign, and span 0.21 eV, or 91% of r²SCAN+rVV10's value. RPBE, without dispersion, has the opposite sign to r²SCAN+rVV10.", "zero_point_term_to_add_eV": {"r²SCAN+rVV10": 0.0}}, {"quantity": "reaction energy", "definition": "The energy of the path's end less that of the reactants apart. It's negative where the step releases energy. The product is the minimum in which this path ends, and may not be the lowest.", "eV": {"r²SCAN+rVV10": -5.85, "HSE06-D3(BJ)": -5.54, "rev-vdW-DF2": -5.59, "RPBE": -4.85}, "agreement": "The slab's 3 methods with dispersion agree on the sign, and span 0.31 eV, or 5% of r²SCAN+rVV10's value. RPBE, without dispersion, has the same sign as r²SCAN+rVV10.", "zero_point_term_to_add_eV": {"r²SCAN+rVV10": 0.05}}], "states": {"about": "All of these are r²SCAN+rVV10's, unless a key names another method. An atom's number is its place in the cell, and a bonded neighbour is any atom within about 1.3 times the sum of the covalent radii, which at a saddle can be a mere contact. Energies count from the surface before the step, with any arriving gas far away. A slab's gap and edges are those of the whole thin slab at its k-points, surface states and underside included, so they aren't the material's own. Those points omit Γ, so they can overstate even the slab's gap, and serve only to compare states. Where a molecule has no bound empty level, its LUMO is a state of its box. The dipole is the whole cell's, and is positive where its positive end is on top. Bader's charges are left out where their basins were doubtful, and on a slab with covalent bonds between like atoms, where their signs can mislead. Hirshfeld's are on another scale, and are usually several times smaller. ", "in_order": [{"state": "the surface before the step", "is": "a minimum", "lengths_Å": {"Si49–Si41": 2.35}, "bonded_neighbours_Å": {"Si41": "Si49 2.35, Si50 2.35, Si37 2.36, Si34 2.37", "Si49": "F73 1.60, Si41 2.35, Si52 2.42, Ge48 2.39"}, "hirshfeld_charges_e": {"Si41": -0.01, "Si49": 0.2}, "gap_eV": {"r²SCAN+rVV10": 1.43, "HSE06-D3(BJ)": 1.88}, "band_edges_from_the_vacuum_eV": {"r²SCAN+rVV10": {"highest_filled": -6.74, "lowest_empty": -5.31}, "HSE06-D3(BJ)": {"highest_filled": -7.1, "lowest_empty": -5.21}}, "dipole_e_Å": -1.01}, {"state": "the arriving gas", "is": "a molecule of F₂", "lengths_Å": {"F81–F82": 1.4}, "bonded_neighbours_Å": {"F81": "F82 1.40", "F82": "F81 1.40"}, "hirshfeld_charges_e": {"F81": 0.0, "F82": 0.0}, "homo_lumo_gap_eV": {"r²SCAN+rVV10": 4.66, "HSE06-D3(BJ)": 7.13}}, {"state": "the path's start", "is": "a minimum", "energy_eV": -0.23, "lengths_Å": {"F81–F82": 1.42, "Si49–F81": 3.36, "Si41–F82": 4.17, "Si49–Si41": 2.35}, "bonded_neighbours_Å": {"Si41": "Si50 2.35, Si49 2.35, Si37 2.36, Si34 2.37", "Si49": "F73 1.60, Si41 2.35, Si52 2.41, Ge48 2.39", "F81": "F82 1.42", "F82": "F81 1.42"}, "hirshfeld_charges_e": {"Si41": -0.02, "Si49": 0.19, "F81": 0.02, "F82": 0.03}, "gap_eV": {"r²SCAN+rVV10": 0.42, "HSE06-D3(BJ)": 1.52}, "dipole_e_Å": -0.99}, {"state": "the path's end", "is": "a minimum", "energy_eV": -5.85, "lengths_Å": {"F81–F82": 2.64, "Si49–F81": 1.73, "Si41–F82": 3.03, "Si49–Si41": 3.27}, "bonded_neighbours_Å": {"Si41": "F81 1.85, Si37 2.33, Si50 2.34, Si34 2.34", "Si49": "F73 1.58, F81 1.73, Ge48 2.36, Si52 2.39", "F81": "Si49 1.73, Si41 1.85", "F82": "Si46 1.68"}, "hirshfeld_charges_e": {"Si41": 0.15, "Si49": 0.35, "F81": -0.06, "F82": -0.22}, "gap_eV": {"r²SCAN+rVV10": 1.39, "HSE06-D3(BJ)": 1.8}, "dipole_e_Å": -1.02, "other_bonds_since_the_reactants": "Si41–F81 and Si46–F82 formed"}]}, "structures": {"about": "Positions in Å of the reacting groups and the atoms that hold them, with the vacuum along +z. The minima and saddles are r²SCAN+rVV10's. The slab is periodic in its plane, so two bonded atoms may be printed a cell apart.", "the path's start": "Si34 2.72 8.15 12.47; Si37 5.44 5.43 12.25; Si41 4.15 6.74 13.74; Si46 1.30 9.57 13.73; Ge48 1.40 4.03 13.76; Si49 3.27 4.93 14.96; Si50 5.95 7.65 14.93; Si52 4.95 3.20 14.93; F73 2.90 5.29 16.48; F81 2.75 8.10 15.95; F82 2.68 8.18 17.37", "the path's end": "Si34 2.68 8.22 12.43; Si37 5.43 5.37 12.24; Si41 4.33 6.97 13.52; Si46 1.56 9.33 14.22; Ge48 1.37 3.98 13.70; Si49 3.12 4.44 15.22; Si50 6.05 7.75 14.89; Si52 5.04 3.05 14.93; F73 2.70 4.55 16.74; F81 3.52 6.10 14.95; F82 2.45 8.48 15.36"}, "run_times": ["r²SCAN+rVV10 relaxation in VASP, with the learned potential PET-MAD choosing the steps, 2 runs (80 atoms): 574 to 829 s each on 16 vCPUs (AMD EPYC).", "r²SCAN+rVV10 single point in VASP, after a rough start in RPBE, 9 runs (80 to 82 atoms): 234 to 1,141 s each on 32 vCPUs (AMD EPYC, Intel Xeon).", "search for the step's paths with the learned potential PET-MAD and D3(BJ), 2 runs (82 atoms): 396 to 4,037 s each on 16 vCPUs (AMD EPYC, Intel Xeon).", "starts for a second search with the learned potential PET-MAD and D3(BJ), 2 runs (82 atoms): 274 to 326 s each on 8 vCPUs (AMD EPYC).", "searches for saddles and their ends with a learned potential, and not DFT, 2 runs (82 atoms): 41 to 171 s each on one shared H100.", "search for the lowest product with the learned potential PET-MAD and D3(BJ) (82 atoms): 188 s on 16 vCPUs (AMD EPYC).", "r²SCAN+rVV10 relaxation of a molecule in VASP, with the learned potential PET-MAD choosing the steps (2 atoms): 123 s on 8 vCPUs (AMD EPYC).", "r²SCAN+rVV10 single point of a molecule in VASP, after a rough start in RPBE (2 atoms): 95 s on 8 vCPUs (AMD EPYC).", "r²SCAN+rVV10 relaxation in VASP, with the learned potential PET-MAD choosing the steps, 5 runs (80 to 82 atoms): 243 to 2,679 s each on 32 vCPUs (AMD EPYC, Intel Xeon).", "rev-vdW-DF2 single point of a molecule in VASP, after a rough start in RPBE (2 atoms): 82 s on 8 vCPUs (AMD EPYC).", "RPBE single point of a molecule in VASP, after a rough start in RPBE (2 atoms): 48 s on 8 vCPUs (AMD EPYC).", "HSE06-D3(BJ) single point of a molecule in VASP, after a rough start in RPBE (2 atoms): 30 s on 8 vCPUs (AMD EPYC).", "rev-vdW-DF2 single point in VASP, after a rough start in RPBE, 5 runs (80 to 82 atoms): 164 to 1,803 s each on 16 vCPUs (AMD EPYC, Intel Xeon).", "RPBE single point in VASP, after a rough start in RPBE, 5 runs (80 to 82 atoms): 139 to 1,175 s each on 16 vCPUs (AMD EPYC, Intel Xeon).", "HSE06-D3(BJ) single point in VASP, after a rough start in RPBE, 5 runs (80 to 82 atoms): 604 to 1,003 s each on 32 vCPUs (AMD EPYC).", "r²SCAN+rVV10 force constants by finite differences in VASP, 5 runs (80 to 82 atoms): 4,136 to 7,878 s each on 32 vCPUs (AMD EPYC).", "r²SCAN+rVV10 force constants by finite differences in VASP (2 atoms): 323 s on 8 vCPUs (AMD EPYC).", "r²SCAN+rVV10 search for saddles and their ends in VASP, with the learned potential PET-MAD choosing the steps (82 atoms): 8,981 s on 32 vCPUs (AMD EPYC).", "search for open lines to the bond with the learned potential PET-MAD and D3(BJ) (82 atoms): 458 s on 16 vCPUs (AMD EPYC).", "r²SCAN+rVV10 search for a direct attack in VASP, with the learned potential PET-MAD choosing the steps (82 atoms): 3,936 s on 32 vCPUs (AMD EPYC).", "search for an intact product with the learned potential PET-MAD and D3(BJ) (82 atoms): 290 s on 16 vCPUs (Intel Xeon)."]}